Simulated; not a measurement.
{"formula": "Cu3MoO5(SO4)", "space_group": "Pnma", "property": "electric field gradients and quadrupole couplings", "method": {"name": "r²SCAN+U (U = 3 eV on Cu and 2.7 eV on Mo)", "program": "dft", "known_error": "In our tests on 74 crystals, none a known magnet or with a U, 83 quadrupole couplings lay typically 10% from the measured ones, but small ones can be far off, and in four salts with nearly degenerate d orbitals Fe's Mössbauer splittings were mostly 1.6 to 3 times too large."}, "notes": ["The gradients are for atoms at rest. Vzz is the tensor's principal value of largest size. A coupling is the size of eQVzz/h, for the isotope's tabulated quadrupole moment Q (Stone, IAEA, INDC(NDS)-0833, 2021). A site's number counts its element's sites in the structure's order.", "The gradients are those of the magnetic state, whose order, uneven filling of the orbitals or slight distortion can give a site a gradient or an asymmetry that the structure's symmetry forbids. Where it makes a site's atoms differ, the largest is given. An NQR line leaves out the hyperfine field of that order, which would split it.", "The remaining notes are on the crystal's structure and ground state.", "In our tests on ten oxides and oxychlorides of divalent Cu, the gap in r²SCAN with a U missed measured ones by 0.4 eV on average, and was from 1.0 too narrow to 0.4 too wide.", "r²SCAN+U can choose the wrong magnetic order, or give one to a crystal that really has none."], "caution": "Some of these results are doubtful; see the notes after them.", "values": {"sites": {"Cu1": {"Vzz_1e21_V_per_m2": -14.9, "asymmetry": 0.68, "Vzz_axis": "at 87° to its shortest bond (to O)", "isotope": "63Cu", "quadrupole_coupling_size_MHz": 79.1, "highest_NQR_line_MHz": 42.5}, "Cu2": {"Vzz_1e21_V_per_m2": -12.4, "asymmetry": 0.17, "Vzz_axis": "at 90° to its shortest bond (to O)", "isotope": "63Cu", "quadrupole_coupling_size_MHz": 65.9, "highest_NQR_line_MHz": 33.1}, "Cu3": {"Vzz_1e21_V_per_m2": -18.5, "asymmetry": 0.81, "Vzz_axis": "along b", "isotope": "63Cu", "quadrupole_coupling_size_MHz": 98.3, "highest_NQR_line_MHz": 54.2}, "Mo": {"Vzz_1e21_V_per_m2": 4.33, "asymmetry": 0.94, "isotope": "95Mo", "quadrupole_coupling_size_MHz": 2.3, "highest_NQR_line_MHz": 0.614}, "S": {"Vzz_1e21_V_per_m2": -0.34, "asymmetry": 0.6, "isotope": "33S", "quadrupole_coupling_size_MHz": 0.566, "highest_NQR_line_MHz": 0.299}, "O1": {"Vzz_1e21_V_per_m2": 5.44, "asymmetry": 0.18, "isotope": "17O", "quadrupole_coupling_size_MHz": 3.37, "highest_NQR_line_MHz": 1.0}, "O2": {"Vzz_1e21_V_per_m2": -1.19, "asymmetry": 0.37, "isotope": "17O", "quadrupole_coupling_size_MHz": 0.739, "highest_NQR_line_MHz": 0.216}, "O3": {"Vzz_1e21_V_per_m2": 4.01, "asymmetry": 0.03, "isotope": "17O", "quadrupole_coupling_size_MHz": 2.48, "highest_NQR_line_MHz": 0.745}, "O4": {"Vzz_1e21_V_per_m2": 14.6, "asymmetry": 0.33, "isotope": "17O", "quadrupole_coupling_size_MHz": 9.07, "highest_NQR_line_MHz": 2.67}, "O5": {"Vzz_1e21_V_per_m2": 14.0, "asymmetry": 0.27, "isotope": "17O", "quadrupole_coupling_size_MHz": 8.65, "highest_NQR_line_MHz": 2.56}, "O6": {"Vzz_1e21_V_per_m2": 4.8, "asymmetry": 0.55, "isotope": "17O", "quadrupole_coupling_size_MHz": 2.97, "highest_NQR_line_MHz": 0.847}, "O7": {"Vzz_1e21_V_per_m2": 14.0, "asymmetry": 0.36, "isotope": "17O", "quadrupole_coupling_size_MHz": 8.66, "highest_NQR_line_MHz": 2.54}}}, "structure": {"cell": {"a": 7.439, "b": 6.843, "c": 13.439}, "sites": [["Cu", "4a", 0, 0, 0], ["Cu", "4c", 0.1542, 0.25, 0.1657], ["Cu", "4c", 0.3298, 0.25, 0.9514], ["Mo", "4c", 0.2444, 0.25, 0.6953], ["S", "4c", 0.1714, 0.25, 0.4075], ["O", "4c", 0.0388, 0.25, 0.6308], ["O", "4c", 0.1052, 0.25, 0.0254], ["O", "4c", 0.1947, 0.25, 0.8217], ["O", "4c", 0.2354, 0.25, 0.3037], ["O", "4c", 0.4729, 0.25, 0.0866], ["O", "8d", 0.1331, 0.5337, 0.1639], ["O", "8d", 0.2426, 0.0746, 0.4591]], "relaxed_in": "r²SCAN+U (U = 3 eV on Cu and 2.7 eV on Mo)", "starting_structure": "a calculated one from the Materials Project"}, "ground_state": {"method": "r²SCAN+U", "program": "dft", "energy_above_hull_meV_per_atom": 0, "magnetic_order": "antiferromagnetic", "kind_of_order_is_decided_in_this_method": false}, "notes_on_the_results": {"notes": ["By Löwdin's projections, Cu1's d orbitals hold 9.25 electrons, and dxy + dx²−y² − (dxz + dyz)/2 − dz² is −0.61, with z along the axis of Vzz; Cu2's d orbitals hold 9.24 electrons, and dxy + dx²−y² − (dxz + dyz)/2 − dz² is −0.66, with z along the axis of Vzz; Cu3's d orbitals hold 9.22 electrons, and dxy + dx²−y² − (dxz + dyz)/2 − dz² is −0.64, with z along the axis of Vzz. These counts move charge from anions to cations, so they compare only between sites with like neighbours, and to about 0.03 electron. A positive imbalance makes Vzz more positive, but uneven p orbitals, which aren't counted, often outweigh it.", "Where the asymmetry is near 1, Vzz's sign and axis say little.", "The remaining notes are on the crystal's structure and ground state.", "The magnetic order is undecided, since the lowest states are too close to rank with confidence.", "The electrons with a U may settle in several states, and this is the lowest that a search found in this cell."]}, "run_times": {"this_property": ["r²SCAN+U single point with electric field gradients (56 atoms, 72 k-points, spin-polarised): 4.1 min on 16 vCPUs (AMD EPYC).", "r²SCAN+U single point (56 atoms, 72 k-points, spin-polarised): 9.6 min on 16 vCPUs (Intel Xeon).", "Together these used 3.6 vCPU-hours."]}}